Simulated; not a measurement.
{"formula": "V5B2Sb", "space_group": "I4/mcm", "property": "Mössbauer parameters", "of": {"nucleus": "121Sb"}, "method": {"name": "r²SCAN", "program": "dft", "known_error": "In our tests its isomer shifts missed 16 measured ones by 0.5 mm/s on average, and its quadrupole couplings missed 83 measured ones of various elements, three of them Sb's, by 10% in the median."}, "notes": ["The parameters are for atoms at rest. Velocities are for the γ ray of 37.13 keV. The coupling is eQVzz, for the ground level's tabulated quadrupole moment Q of −543 mb (Stone, IAEA, INDC(NDS)-0833, 2021).", "The hyperfine field rests on the calculated magnetic order, leaves out its orbital and dipolar parts, and isn't given as a value. At Sb in Pd₂MnSb it was 15% too large (Phys. Rev. C 13, OSTI 7362589).", "The isomer shift is against InSb, from the density at the nucleus by a straight line that is fitted to the measured shifts of 16 sites. In our tests that line put InSb itself at +0.47 mm/s, and not at zero. How well it ranks similar crystals hasn't been tested.", "Spin–orbit coupling is left out, which can move the gradients at and beside Sb. In our tests it moved some heavy elements' by next to nothing, and Bi's in Bi₂Se₃ by over half.", "The gradients are those of the magnetic state, whose order, uneven filling of the orbitals or slight distortion can give a site a gradient or an asymmetry that the structure's symmetry forbids."], "caution": "The crystal's structure or ground state is in some doubt; see the notes after the results.", "values": {"sites": {"Sb": {"isomer_shift_mm_per_s": 2.75, "quadrupole_coupling_mm_per_s": -3.72, "Vzz_1e21_V_per_m2": 8.49, "asymmetry": 0, "Vzz_axis": "along c (towards a neighbouring V)", "contact_hyperfine_field_T": null}}}, "structure": {"cell": {"a": 5.887, "c": 11.356}, "sites": [["V", "4c", 0, 0, 0], ["V", "16l", 0.1667, 0.6667, 0.1254], ["B", "8h", 0.3823, 0.8823, 0], ["Sb", "4a", 0, 0, 0.25]], "relaxed_in": "r²SCAN", "starting_structure": "a guess, made by putting other elements into a known structure and scaling its cell"}, "ground_state": {"method": "r²SCAN", "program": "dft", "energy_above_hull_meV_per_atom": 93, "magnetic_order": "antiferromagnetic", "kind_of_order_is_decided_in_this_method": false}, "notes_on_the_results": {"notes": ["At Sb the calculation gives a contact hyperfine field of zero.", "By Löwdin's projections, Sb's valence shell holds 1.44 s and 3.78 p electrons, of which the p orbital along the axis of Vzz holds 1.21 electrons, and the two across it 1.28 each on average. These counts move charge from anions to cations, so they compare only between sites with like neighbours, and to about 0.03 electron. In our tests an imbalance of under 0.2 electron followed the gradient poorly. In a few test crystals an s electron was worth about −19 mm/s of shift, and a p electron +1.", "The remaining notes are on the crystal's structure and ground state.", "The magnetic order is undecided, since the lowest states are too close to rank with confidence. DFT often gives a metal weak moments that the real one lacks, so this one's may not be real."]}, "run_times": {"this_property": ["r²SCAN single point with electric field gradients, 2 runs (32 atoms, spin-polarised): 92 s (128 k-points) and 1.8 min (294 k-points) on 16 vCPUs (Intel Xeon).", "r²SCAN single point (32 atoms, 216 k-points, spin-polarised): 2.3 min on 16 vCPUs (Intel Xeon).", "Together these used 91 vCPU-minutes."]}}